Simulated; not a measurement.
{"formula": "Li2CePrO2Se2", "space_group": "P4mm", "property": "effective masses", "method": {"name": "r²SCAN without spin–orbit coupling or phonons, as the bare bands' conductivity masses, averaged over each edge's carriers at 300 K", "program": "Our DFT code and BoltzTraP2 26.3.1"}, "notes": ["A carrier's mass is the harmonic mean over directions.", "The distance to the next band is the least at one k-point, among the states within 0.1 eV of the edge.", "The masses are averaged over magnetic domains.", "Real 4f levels, which are left out, can lie within the gap, and then take the place of a band edge.", "The moments are held in their order, which a real crystal may have lost at 300 K. Another order, even of nearly the same energy, can halve or double a heavy mass.", "Values are capped at 50 mₑ. A heavier mass is only rough, and the interpolation's noise can make it far too light.", "The magnetic cell is 4 times as large as the crystal's primitive cell. That folds the bands, so the next band can be the same one, brought from another wavevector.", "The remaining notes are on the crystal's structure and ground state.", "Pr is calculated as trivalent, with its 4f electrons held in the core, so their moment and levels are left out. Its PAW file is pslibrary's, regenerated with an added f projector that was set by agreement with VASP.", "r²SCAN can choose the wrong magnetic order, or give one to a crystal that really has none."], "caution": "Some of these results are doubtful; see the notes after them.", "values": {"electron_mass_mₑ": 5.4, "electron_masses_by_direction_mₑ": {"in the ab plane": 3.6, "along c": "over 50"}, "electron_density_of_states_mass_mₑ": 5.4, "effective_density_of_conduction_states_at_300_K_per_cm3": 3.2e+20, "distance_to_the_next_conduction_band_of_its_spin_eV": 0.0, "hole_mass_mₑ": "over 50", "hole_masses_by_direction_mₑ": {"in the ab plane": "over 50", "along c": "over 50"}, "hole_density_of_states_mass_mₑ": 15, "effective_density_of_valence_states_at_300_K_per_cm3": 1.5e+21, "distance_to_the_next_valence_band_of_its_spin_eV": 0.03}, "structure": {"cell": {"a": 4.056, "c": 9.045}, "sites": [["Li", "2c", 0.5, 0, 0], ["Ce", "1a", 0, 0, 0.3671], ["Pr", "1b", 0.5, 0.5, 0.6326], ["O", "2c", 0.5, 0, 0.4977], ["Se", "1a", 0, 0, 0.8263], ["Se", "1b", 0.5, 0.5, 0.1691]], "relaxed_in": "r²SCAN", "starting_structure": "a calculated one from the Open Quantum Materials Database"}, "ground_state": {"method": "r²SCAN", "program": "our DFT code", "energy_above_hull_meV_per_atom": 0, "magnetic_order_without_the_4f_moments_of_Pr": "antiferromagnetic", "kind_of_order_is_decided_in_this_method": false}, "notes_on_the_results": {"notes": ["Electrons: 3.62 mₑ in the ab plane and 360 along c, with a harmonic mean of 5.41. Their density-of-states mass, with all bands and valleys, is 5.43 mₑ. At the edge's own wavevector, the next band of its spin lies 0.14 eV higher. Among the states within 0.1 eV of the edge, that vertical distance falls to zero.", "Holes: 100 mₑ in the ab plane and 69 along c, with a harmonic mean of 88. Their density-of-states mass, with all bands and valleys, is 15.1 mₑ. At the edge's own wavevector, the next band of its spin lies 0.09 eV lower. Among the states within 0.1 eV of the edge, that vertical distance falls to about 0.03 eV.", "The gap of these bands, 0.80 eV, is well under HSE06's, 2.77, so their edges may be other states than the real ones, or have other shapes.", "The conduction band may be cerium's 4f, which r²SCAN misplaces.", "The remaining notes are on the crystal's structure and ground state.", "r²SCAN leaves the 4f electron of trivalent Ce at the Fermi level, which can make an insulator a metal. A partly filled 4f shell has several states in r²SCAN, and a calculation can end in one that is up to 0.1 eV per atom above the lowest. Pr's filled 4f level can really lie above the anions' bands, and narrow the gap greatly.", "The magnetic order is undecided, since the states that were compared may fill their orbitals differently.", "In its magnetic order, a distortion shifts atoms by up to 0.01 Å, which is averaged out in the structure that is given.", "Beside the open 4f shell of trivalent Ce, the gap in r²SCAN usually opens at the 4f levels, and one of this size was typically a third of HSE06's in our tests."], "on_the_method": {"known_error": "We have no test on magnets or on bands as narrow as its electrons' and holes', whose masses depend strongly on the functional, and whose real carriers often hop as small polarons."}}, "run_times": {"this_property": ["Our DFT code, r²SCAN single point with band energies, 5 runs (32 atoms, 72 k-points, spin-polarised): from 3.0 min (bands at 29 k-points) to 23 min (bands at 320 k-points) on 16 vCPUs, summing to 67 min.", "BoltzTraP2, band interpolation and Boltzmann transport (32 atoms, 20 bands, 134 irreducible k-points): 4 s on 4 vCPUs (AMD EPYC).", "Together these used 18 vCPU-hours."]}}